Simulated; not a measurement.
{"formula": "Lu3BiO3", "space_group": "C2/m", "property": "shifts of the vibrations at Γ with pressure", "method": {"name": "harmonic modes at Γ, from force constants by perturbation theory in r²SCAN, in cells with 1% less and more volume, with the shape and atoms relaxed", "program": "The DFT code, with our own scripts for the modes and their slopes", "known_error": "In our tests on 14 insulators without moments, half of 62 measured slopes, all under 10 cm⁻¹ per GPa, were met within 0.4, and nine in ten within 1.1."}, "notes": ["A Grüneisen parameter is −d ln ν/d ln V, and a slope is that times the frequency over the bulk modulus, both at zero pressure and 0 K.", "In our tests, two codes' Grüneisen parameters differed by up to 0.15 for lines above 170 cm⁻¹, and mostly by up to 0.4 for those from 90 to 150, and none under 90 was compared. For a line near 90 cm⁻¹ that pressure softens fast, they were −5.9 and −4.4.", "Polar modes are taken at their transverse frequencies.", "The cell's angles change too, so the axes' changes needn't add up to the volume's.", "The vibrations are calculated without spin–orbit coupling, which can shift them with such heavy atoms."], "caution": "The crystal's structure or ground state is in some doubt; see the notes after the results.", "values": {"highest_mode_slope_cm-1_per_GPa": 6.0, "highest_mode_gruneisen_parameter": 1.2, "least_gruneisen_parameter_of_modes_from_50_cm-1": 0.4, "modes": [{"frequency_cm-1": 52, "symmetry": "Ag", "allowed_in": "Raman", "gruneisen_parameter": 0.4, "slope_cm-1_per_GPa": 0.2, "kinetic_energy_and_motion": "Lu 67%, Bi 30%"}, {"frequency_cm-1": 59, "symmetry": "Bg", "allowed_in": "Raman", "gruneisen_parameter": 2.3, "slope_cm-1_per_GPa": 1.2, "kinetic_energy_and_motion": "Bi 78%, Lu 21%"}, {"frequency_cm-1": 63, "symmetry": "Ag", "allowed_in": "Raman", "gruneisen_parameter": 4.8, "slope_cm-1_per_GPa": 2.7, "kinetic_energy_and_motion": "Lu 88%"}, {"frequency_cm-1": 72, "symmetry": "Bu", "allowed_in": "infrared", "gruneisen_parameter": 2.4, "slope_cm-1_per_GPa": 1.6, "kinetic_energy_and_motion": "Lu 91%"}, {"frequency_cm-1": 73, "symmetry": "Au", "allowed_in": "infrared", "gruneisen_parameter": 1.2, "slope_cm-1_per_GPa": 0.8, "kinetic_energy_and_motion": "Lu 95%"}, {"frequency_cm-1": 82, "symmetry": "Au", "allowed_in": "infrared", "gruneisen_parameter": 2.7, "slope_cm-1_per_GPa": 2.0, "kinetic_energy_and_motion": "Bi 71%, Lu 29%"}, {"frequency_cm-1": 83, "symmetry": "Bg", "allowed_in": "Raman", "gruneisen_parameter": 1.4, "slope_cm-1_per_GPa": 1.0, "kinetic_energy_and_motion": "Lu 77%, Bi 20%"}, {"frequency_cm-1": 85, "symmetry": "Bu", "allowed_in": "infrared", "gruneisen_parameter": 3.6, "slope_cm-1_per_GPa": 2.7, "kinetic_energy_and_motion": "Lu 59%, Bi 29%"}, {"frequency_cm-1": 89, "symmetry": "Ag", "allowed_in": "Raman", "gruneisen_parameter": 1.5, "slope_cm-1_per_GPa": 1.2, "kinetic_energy_and_motion": "Bi 58%, Lu 38%"}, {"frequency_cm-1": 93, "symmetry": "Bu", "allowed_in": "infrared", "gruneisen_parameter": 2.0, "slope_cm-1_per_GPa": 1.7, "kinetic_energy_and_motion": "Bi 69%, Lu 27%"}, {"frequency_cm-1": 101, "symmetry": "Au", "allowed_in": "infrared", "gruneisen_parameter": 1.0, "slope_cm-1_per_GPa": 0.9, "kinetic_energy_and_motion": "Lu 96%"}, {"frequency_cm-1": 101, "symmetry": "Ag", "allowed_in": "Raman", "gruneisen_parameter": 1.7, "slope_cm-1_per_GPa": 1.6, "kinetic_energy_and_motion": "Lu 61%, Bi 35%"}, {"frequency_cm-1": 106, "symmetry": "Bg", "allowed_in": "Raman", "gruneisen_parameter": 1.1, "slope_cm-1_per_GPa": 1.0, "kinetic_energy_and_motion": "Lu 97%"}, {"frequency_cm-1": 109, "symmetry": "Ag", "allowed_in": "Raman", "gruneisen_parameter": 1.9, "slope_cm-1_per_GPa": 1.9, "kinetic_energy_and_motion": "Lu 55%, Bi 42%"}, {"frequency_cm-1": 113, "symmetry": "Bg", "allowed_in": "Raman", "gruneisen_parameter": 1.1, "slope_cm-1_per_GPa": 1.1, "kinetic_energy_and_motion": "Lu 98%"}, {"frequency_cm-1": 114, "symmetry": "Bu", "allowed_in": "infrared", "gruneisen_parameter": 2.2, "slope_cm-1_per_GPa": 2.3, "kinetic_energy_and_motion": "Lu 60%, Bi 26%"}, {"frequency_cm-1": 121, "symmetry": "Bu", "allowed_in": "infrared", "gruneisen_parameter": 1.4, "slope_cm-1_per_GPa": 1.5, "kinetic_energy_and_motion": "Lu 82%, Bi 16%"}, {"frequency_cm-1": 127, "symmetry": "Ag", "allowed_in": "Raman", "gruneisen_parameter": 1.5, "slope_cm-1_per_GPa": 1.7, "kinetic_energy_and_motion": "Lu 70%, Bi 22%"}, {"frequency_cm-1": 148, "symmetry": "Bu", "allowed_in": "infrared", "gruneisen_parameter": 0.8, "slope_cm-1_per_GPa": 1.1, "kinetic_energy_and_motion": "Lu 87%"}, {"frequency_cm-1": 154, "symmetry": "Ag", "allowed_in": "Raman", "gruneisen_parameter": 1.7, "slope_cm-1_per_GPa": 2.4, "kinetic_energy_and_motion": "Lu 87%"}, {"frequency_cm-1": 161, "symmetry": "Ag", "allowed_in": "Raman", "gruneisen_parameter": 1.0, "slope_cm-1_per_GPa": 1.5, "kinetic_energy_and_motion": "Lu 95%"}, {"frequency_cm-1": 217, "symmetry": "Bu", "allowed_in": "infrared", "gruneisen_parameter": 0.89, "slope_cm-1_per_GPa": 1.7, "kinetic_energy_and_motion": "O 61%, Lu 38%"}, {"frequency_cm-1": 251, "symmetry": "Ag", "allowed_in": "Raman", "gruneisen_parameter": 0.46, "slope_cm-1_per_GPa": 1.0, "kinetic_energy_and_motion": "O 69%, Lu 30%"}, {"frequency_cm-1": 257, "symmetry": "Bu", "allowed_in": "infrared", "gruneisen_parameter": 0.93, "slope_cm-1_per_GPa": 2.2, "kinetic_energy_and_motion": "O 89%; stretches Lu–O"}, {"frequency_cm-1": 335, "symmetry": "Ag", "allowed_in": "Raman", "gruneisen_parameter": 0.5, "slope_cm-1_per_GPa": 1.5, "kinetic_energy_and_motion": "O 96%; stretches Lu–O"}, {"frequency_cm-1": 363, "symmetry": "Au", "allowed_in": "infrared", "gruneisen_parameter": 1.78, "slope_cm-1_per_GPa": 5.8, "kinetic_energy_and_motion": "O 93%; stretches Lu–O"}, {"frequency_cm-1": 385, "symmetry": "Ag", "allowed_in": "Raman", "gruneisen_parameter": 1.05, "slope_cm-1_per_GPa": 3.6, "kinetic_energy_and_motion": "O 98%; stretches Lu–O"}, {"frequency_cm-1": 392, "symmetry": "Au", "allowed_in": "infrared", "gruneisen_parameter": 1.61, "slope_cm-1_per_GPa": 5.7, "kinetic_energy_and_motion": "O 95%; stretches Lu–O"}, {"frequency_cm-1": 403, "symmetry": "Bg", "allowed_in": "Raman", "gruneisen_parameter": 1.89, "slope_cm-1_per_GPa": 6.9, "kinetic_energy_and_motion": "O 96%; stretches Lu–O"}, {"frequency_cm-1": 406, "symmetry": "Bu", "allowed_in": "infrared", "gruneisen_parameter": 1.43, "slope_cm-1_per_GPa": 5.2, "kinetic_energy_and_motion": "O 96%; stretches Lu–O"}, {"frequency_cm-1": 408, "symmetry": "Bg", "allowed_in": "Raman", "gruneisen_parameter": 1.43, "slope_cm-1_per_GPa": 5.3, "kinetic_energy_and_motion": "O 98%; stretches Lu–O"}, {"frequency_cm-1": 411, "symmetry": "Bu", "allowed_in": "infrared", "gruneisen_parameter": 1.07, "slope_cm-1_per_GPa": 4.0, "kinetic_energy_and_motion": "O 95%; stretches Lu–O"}, {"frequency_cm-1": 430, "symmetry": "Au", "allowed_in": "infrared", "gruneisen_parameter": 1.64, "slope_cm-1_per_GPa": 6.4, "kinetic_energy_and_motion": "O 98%; stretches Lu–O"}, {"frequency_cm-1": 431, "symmetry": "Ag", "allowed_in": "Raman", "gruneisen_parameter": 1.54, "slope_cm-1_per_GPa": 6.0, "kinetic_energy_and_motion": "O 98%; stretches Lu–O"}, {"frequency_cm-1": 488, "symmetry": "Bu", "allowed_in": "infrared", "gruneisen_parameter": 1.36, "slope_cm-1_per_GPa": 6.0, "kinetic_energy_and_motion": "O 99%; stretches Lu–O"}, {"frequency_cm-1": 488, "symmetry": "Bg", "allowed_in": "Raman", "gruneisen_parameter": 1.32, "slope_cm-1_per_GPa": 5.8, "kinetic_energy_and_motion": "O 99%; stretches Lu–O"}, {"frequency_cm-1": 492, "symmetry": "Ag", "allowed_in": "Raman", "gruneisen_parameter": 1.41, "slope_cm-1_per_GPa": 6.3, "kinetic_energy_and_motion": "O 97%; stretches Lu–O"}, {"frequency_cm-1": 532, "symmetry": "Bu", "allowed_in": "infrared", "gruneisen_parameter": 1.21, "slope_cm-1_per_GPa": 5.8, "kinetic_energy_and_motion": "O 97%; stretches Lu–O"}, {"frequency_cm-1": 552, "symmetry": "Ag", "allowed_in": "Raman", "gruneisen_parameter": 1.2, "slope_cm-1_per_GPa": 6.0, "kinetic_energy_and_motion": "O 99%; stretches Lu–O"}], "bulk_modulus_GPa": 111, "percent_change_of_axes_for_1_percent_of_volume": {"a": 0.36, "b": 0.19, "c": 0.41}}, "structure": {"cell": {"a": 12.823, "b": 3.799, "c": 11.508, "beta": 118.26}, "sites": [["Lu", "4i", 0.1221, 0, 0.4412], ["Lu", "4i", 0.129, 0, 0.9038], ["Lu", "4i", 0.3454, 0, 0.7956], ["Bi", "4i", 0.3824, 0, 0.3198], ["O", "4i", 0.0618, 0, 0.1873], ["O", "4i", 0.3109, 0, 0.5927], ["O", "4i", 0.3372, 0, 0.9855]], "relaxed_in": "r²SCAN", "starting_structure": "a guess, made by putting other elements into another crystal's structure, and relaxing or resizing it with learned potentials"}, "ground_state": {"method": "r²SCAN", "program": "dft", "energy_above_hull_meV_per_atom": 45, "magnetic_order": "none"}, "notes_on_the_results": {"notes": ["A separate calculation of its harmonic spectrum, by frozen waves, found no imaginary mode at its own wavevectors.", "The remaining notes are on the crystal's structure and ground state.", "In r²SCAN, a gap as narrow as this crystal's is often half the real one, or less."]}, "run_times": {"this_property": ["r²SCAN relaxation in a fixed cell, 7 runs (14 atoms, 160 k-points): from 15 s (1 step) to 44 s (6 steps) on 16 vCPUs (AMD EPYC), summing to 3.3 min.", "r²SCAN DFPT Γ-point phonons with their ground state, 4 runs (14 atoms): from 1.8 min (160 k-points) to 22 min (735 k-points) on 16 vCPUs (Intel Xeon), summing to 56 min.", "Together these used 16 vCPU-hours."]}}